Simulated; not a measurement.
{"formula": "Fe3Ge4", "space_group": "C2/m", "property": "magnetocrystalline anisotropy and orbital moments", "method": {"name": "r²SCAN with spin–orbit coupling, in the projected form, by second variation, summed by tetrahedra, without the spins' canting", "program": "dft", "known_error": "On 20 ferromagnetic metals in our tests, given their measured structures and orders, it had the measured easy direction for 16 and the anisotropy constant within a factor of two for 10, but another order can reverse its sign. r²SCAN has no unique form for spins that can tilt. On 60 random magnets with small cells, in the DFT code but with smearing, older PAW data and coarser k-meshes, the spin–orbit part in its multicollinear form, which we trust less, differed from the projected form's by a median of 21%, and had the other sign for 6."}, "notes": ["In the calculated order, spins are parallel out to 3.84 Å, and opposed in all of the Fe2–Fe2 pairs at 4.31 Å and in none of the Fe1–Fe2 pairs at 4.36 Å. An element's sites are numbered as they come in the structure. The real crystal's pattern can be another.", "The anisotropy is for 0 K, and includes the dipolar energy. We haven't tested the orbital moments against measurements.", "The remaining notes are on the crystal's structure and ground state.", "r²SCAN puts the magnetic metals Cr, Fe and Co too low in energy beside many of their compounds, so one that has been made can seem unstable, most of all where that element is among its competing phases.", "r²SCAN can give a metal moments that are too large, or that the real one lacks, and can choose the wrong order."], "values": {"anisotropy_constant_MJ_per_m3": 0.34, "anisotropy_energy_meV_per_magnetic_atom": 0.074, "easy_axis": "[3 0 −1]", "hard_axis": "b", "direction_is_clear_of_the_k_point_error": true, "orbital_moments_μB": {"spins along [3 0 −1]": {"Fe1": 0.058, "Fe2": 0.054, "Ge2": -0.002}, "spins along [0.17 0 1]": {"Fe1": 0.06, "Fe2": 0.053, "Ge2": -0.001}}}, "structure": {"cell": {"a": 11.506, "b": 3.838, "c": 4.908, "beta": 105.96}, "sites": [["Fe", "2a", 0, 0, 0], ["Fe", "4i", 0.2091, 0, 0.3562], ["Ge", "4i", 0.1786, 0, 0.8362], ["Ge", "4i", 0.4388, 0, 0.675]], "relaxed_in": "r²SCAN", "starting_structure": "a guess, made by putting other elements into a known structure and scaling its cell"}, "ground_state": {"method": "r²SCAN", "program": "dft", "energy_above_hull_meV_per_atom": 89, "magnetic_order": "antiferromagnetic"}, "notes_on_the_results": {"notes": ["Spin–orbit coupling is added to the collinear state by second variation. In r²SCAN the spin moments within atomic spheres are Fe1 ±2.19, Fe2 ±2.46, Ge2 ±0.08 μB.", "The easiest direction is [3 0 −1]. Spins along [0.17 0 1] cost 0.074 meV per magnetic atom more, and along b, the hardest, 0.080. The barrier between the first two is K = 0.340 MJ/m³, to within about 0.023 from the k-points and how they are summed.", "In meV per magnetic atom, the energy along [0.17 0 1] less that along [3 0 −1] is made of +0.113 from spin–orbit coupling in second variation with smearing, −0.010 from removing the smearing and −0.029 from the dipolar fields between the atoms (without a sample's shape). Half the change in each element's spin–orbit energy is Fe +0.065, Ge +0.045. That splits what two elements cause together equally between them, and would add up to the first part if second order were exact.", "Orbital moments are means over a site's atoms, projected on orthogonalised (Löwdin) atomic orbitals, in second variation, and positive where parallel to the atom's spin.", "The dipolar part is summed over the spin density of the run without spin–orbit coupling. It leaves out each atom's field on itself, taking an atom to be all the points that lie nearest to it. With touching spheres as the atoms, it would be −0.028 meV per magnetic atom, in place of −0.029.", "In its projected form, r²SCAN sees the spin density only along the direction that is being tested, so a tilt of the spins away from that direction has no exchange field. Symmetry lets the spins cant when they lie along some of these directions. The projected form leaves out the energy of that canting, which can exceed the whole anisotropy, and reverse its sign.", "The finest k-mesh has 1,800 points. The directions' energies are summed on it by tetrahedra, which have no smearing but converge more slowly with the k-mesh. The density, the spin and orbital moments and the elements' shares have a Gaussian smearing of 0.1 eV. The PAW data and the cutoff, of 561 eV, are the defaults of the DFT code."]}, "run_times": {"this_property": ["r²SCAN single point (14 atoms, 225 k-points, spin-polarised): 19 s on 8 vCPUs (Intel Xeon).", "NumPy and SciPy, dipolar sum over the spin density: 3 s on 8 vCPUs (Intel Xeon).", "r²SCAN single point with force-theorem magnetic anisotropy, continued from the converged state (14 atoms, 225 k-points, 1,800-point k-mesh for the non-self-consistent bands, spin-polarised): 5.8 min on 8 vCPUs (Intel Xeon).", "Together these used 50 vCPU-minutes."]}}